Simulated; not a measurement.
{"formula": "GaCrTeO6", "space_group": "P4_2nm", "property": "spontaneous polarisation and its reversal", "method": {"name": "r²SCAN+U (U = 1 eV on Cr), with a search for a non-polar structure from which the Berry phase could be followed, at 0 K", "program": "The DFT code, with our own scripts for that search", "known_error": "The search can miss a real ferroelectric, as in our tests it did NaNO₂, which reverses by turning its groups."}, "notes": ["The values leave out spin–orbit coupling.", "The remaining notes are on the crystal's structure and ground state.", "In our tests on oxides, the gap in r²SCAN with a U missed measured ones by 0.5 eV on average, and was about as often too wide as too narrow.", "r²SCAN+U can choose the wrong magnetic order, or give one to a crystal that really has none."], "values": {"spontaneous_polarisation_μC_per_cm2": null, "switching_barrier_upper_bound_meV_per_atom": null, "polar_well_depth_upper_bound_meV_per_atom": null, "ideal_switching_field_upper_bound_MV_per_cm": null}, "structure": {"cell": {"a": 4.556, "c": 9.022}, "sites": [["Ga", "2a", 0, 0, 0], ["Cr", "2a", 0, 0, 0.331], ["Te", "2a", 0, 0, 0.6658], ["O", "4c", 0.1925, 0.1925, 0.829], ["O", "4c", 0.1932, 0.1932, 0.5026], ["O", "4c", 0.1992, 0.1992, 0.1644]], "relaxed_in": "r²SCAN+U (U = 1 eV on Cr)", "starting_structure": "a calculated one from the Alexandria database"}, "ground_state": {"method": "r²SCAN+U", "program": "dft", "energy_above_hull_meV_per_atom": 0, "magnetic_order": "antiferromagnetic"}, "notes_on_the_results": {"notes": ["No polarisation is given. It would be the change from a non-polar structure that lies halfway between the crystal and a copy with its whole polarisation reversed. No such structure was found in the crystal's own cell that the atoms could reach by moving directly, without colliding. A non-polar structure that leads to no such copy may still lie nearby. Each atom is taken straight to a nearby place of its kind in the reversed copy, so routes on which a group turns far, and most on which layers slide, aren't tried. Nor are those in which spins turn over, or electrons hop between atoms."]}}